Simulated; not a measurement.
{"formula": "Y6Bi3Sb2Te", "space_group": "C2/m", "property": "electric field gradients and quadrupole couplings", "method": {"name": "r²SCAN+rVV10", "program": "dft", "known_error": "In our tests on 74 crystals, 83 quadrupole couplings of various elements lay typically 10% from the measured ones, and within 25% four times in five, though small ones can be far off."}, "notes": ["The gradients are for atoms at rest. Vzz is the tensor's principal value of largest size. A coupling is the size of eQVzz/h, for the isotope's tabulated quadrupole moment Q (Stone, IAEA, INDC(NDS)-0833, 2021, and for Bi arXiv:2503.19488). A site's number counts its element's sites in the structure's order. The gradients are calculated with harder PAW data than usual, which can change the gradients at elements other than Bi by about a tenth.", "Spin–orbit coupling is left out, which can move the gradients at and beside Bi, Sb and Te. In our tests it moved some heavy elements' by next to nothing, and Bi's in Bi₂Se₃ by over half."], "caution": "Some of these results are doubtful; see the notes after them.", "values": {"sites": {"Y1": {"Vzz_1e21_V_per_m2": 0.11, "asymmetry": 0.29}, "Y2": {"Vzz_1e21_V_per_m2": 2.62, "asymmetry": 0.02}, "Y3": {"Vzz_1e21_V_per_m2": -2.7, "asymmetry": 0.09}, "Bi1": {"Vzz_1e21_V_per_m2": 3.57, "asymmetry": 0.96, "Vzz_axis": "towards a neighbouring Y", "isotope": "209Bi", "quadrupole_coupling_size_MHz": 36.4, "highest_NQR_line_MHz": 5.58}, "Bi2": {"Vzz_1e21_V_per_m2": -2.46, "asymmetry": 0.68, "Vzz_axis": "at 26° to its shortest bond (to Y)", "isotope": "209Bi", "quadrupole_coupling_size_MHz": 25.1, "highest_NQR_line_MHz": 4.02}, "Sb": {"Vzz_1e21_V_per_m2": -1.0, "asymmetry": 0.71, "isotope": "121Sb", "quadrupole_coupling_size_MHz": 13.1, "highest_NQR_line_MHz": 3.64}, "Te": {"Vzz_1e21_V_per_m2": 1.67, "asymmetry": 0.97}}}, "structure": {"cell": {"a": 19.205, "b": 4.409, "c": 8.81, "beta": 103.2}, "sites": [["Y", "4i", 0.1683, 0, 0.0804], ["Y", "4i", 0.1688, 0, 0.5884], ["Y", "4i", 0.4981, 0, 0.245], ["Bi", "2a", 0, 0, 0], ["Bi", "4i", 0.3352, 0, 0.6665], ["Sb", "4i", 0.3337, 0, 0.1678], ["Te", "2c", 0, 0, 0.5]], "relaxed_in": "r²SCAN+rVV10", "starting_structure": "a calculated one from the Alexandria database"}, "ground_state": {"method": "r²SCAN+rVV10", "program": "dft", "energy_above_hull_meV_per_atom": 5, "magnetic_order": "none"}, "notes_on_the_results": {"notes": ["At Bi1, a coarser mesh of k-points changes the gradient by 6%.", "At Bi2, a coarser mesh of k-points changes the gradient by 8%.", "By Löwdin's projections, Bi1's p orbital along the axis of Vzz holds 1.32 electrons, and the two across it 1.33 each on average; Bi2's p orbital along the axis of Vzz holds 1.33 electrons, and the two across it 1.33 each on average. These counts move charge from anions to cations, so they compare only between sites with like neighbours, and to about 0.03 electron. In our tests an imbalance of under 0.2 electron followed the gradient poorly.", "At Y1, Y2, Y3, Sb and Te, a coarser mesh of k-points may change the gradient by up to a quarter, or by 0.04 × 10²¹ V/m² where it is small.", "Where the asymmetry is near 1, Vzz's sign and axis say little."]}, "run_times": {"this_property": ["r²SCAN+rVV10 single point with electric field gradients, 2 runs (12 atoms, 800 eV cutoff): 51 s (288 k-points) and 96 s (600 k-points) on 16 vCPUs (AMD EPYC).", "r²SCAN+rVV10 single point (12 atoms, 288 k-points): 24 s on 16 vCPUs (AMD EPYC).", "Together these used 46 vCPU-minutes."]}}